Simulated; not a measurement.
{"formula": "C3H9Cl3GaOP", "space_group": "Cc", "property": "band gap under pressure", "method": {"name": "r²SCAN+rVV10, from cells of slightly less and more volume with the shape and atoms relaxed, at 0 K", "program": "dft", "known_error": "In our tests of r²SCAN on nine mostly stiff crystals without moments, the gap's dE/d ln V was on average 1.0 eV from the measured one and its dE/dP 7 meV per GPa, though a soft crystal's error per GPa can be many times that."}, "notes": ["Its molecules, chains or layers are only weakly bound to one another, so the modulus, and any slope per GPa, is rough.", "The remaining notes are on the crystal's structure and ground state.", "In a crystal of molecules, the gap in r²SCAN+rVV10 was typically 35 to 45% narrower than by G₀W₀ in our tests."], "caution": "Some of these results are doubtful; see the notes after them.", "structure": {"cell": {"a": 8.114, "b": 10.113, "c": 12.179, "beta": 106.47}, "sites": [["Ga", "4a", -0.0001, 0.2471, -0.0028], ["H", "4a", 0.0373, 0.1021, 0.3008], ["H", "4a", 0.0257, 0.3113, 0.6978], ["H", "4a", 0.0279, 0.1921, 0.5908], ["H", "4a", 0.0687, 0.3623, 0.5691], ["H", "4a", 0.2836, 0.1706, 0.8726], ["H", "4a", 0.2808, 0.0441, 0.7698], ["H", "4a", 0.3348, 0.4423, 0.8192], ["H", "4a", 0.383, 0.4851, 0.6905], ["H", "4a", 0.4779, 0.1207, 0.844], ["C", "4a", 0.087, 0.2829, 0.6321], ["C", "4a", 0.3405, 0.1368, 0.8064], ["C", "4a", 0.401, 0.4104, 0.7574], ["P", "4a", 0.3112, 0.2576, 0.6962], ["O", "4a", 0.3982, 0.2042, 0.6082], ["Cl", "4a", 0.1388, 0.0629, 0.043], ["Cl", "4a", 0.1758, 0.4062, 0.9868], ["Cl", "4a", 0.3019, 0.2686, 0.3348]], "relaxed_in": "r²SCAN+rVV10", "starting_structure": "a measured one from the Crystallography Open Database"}, "values": {"gap_slope_with_pressure_meV_per_GPa": 49.1, "gap_slope_with_log_volume_eV": -0.49, "least_direct_gap_slope_with_log_volume_eV": 0.12, "hydrostatic_bulk_modulus_GPa": 9.9}, "ground_state": {"method": "r²SCAN+rVV10", "program": "dft", "energy_above_hull_meV_per_atom": 0, "band_gap_eV": 5.58, "magnetic_order": "none"}, "notes_on_the_results": {"notes": ["With 2% less and more volume (steps of 0.02 in ln V), and the shape and atoms relaxed, the pressure changes by +0.21 and −0.18 GPa, which is a bulk modulus of 9.9 GPa. Each 1% of volume changes a by 0.24%, b by 0.37% and c by 0.32%, and the angles too.", "The r²SCAN+rVV10 gap changes by +10 meV when squeezed and by −10 meV when stretched, so dE/d ln V is −0.49 eV and dE/dP is 49.1 meV per GPa.", "The least direct gap changes by −4 meV when squeezed and by +1 meV when stretched, so its dE/d ln V is 0.12 eV and its dE/dP is −11.7 meV per GPa. The two sides differ, so that slope is rough.", "A slope of under 1 eV in the volume is within the method's error, so even its sign is unsure."]}, "run_times": {"this_property": ["r²SCAN+rVV10 relaxation in a fixed cell, 7 runs (36 atoms, 75 k-points): from 10 s (1 step) to 79 s (6 steps) on 16 vCPUs, summing to 4.0 min.", "r²SCAN+rVV10 single point with band energies, 3 runs (36 atoms, 24 k-points, bands at 51 k-points): 16 to 30 s each on 16 vCPUs (Intel Xeon), summing to 73 s.", "Together these used 83 vCPU-minutes."]}}